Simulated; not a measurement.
{"formula": "MnSeO4·H2O", "space_group": "C2/c", "property": "lattice thermal conductivity", "of": {"temperature_K": 600}, "method": {"name": "the phonons' Boltzmann equation with three-phonon, four-phonon and isotope scattering but none by spins, and wave-like tunnelling between branches, on forces from r²SCAN+U", "program": "The DFT code, phono3py 4.13 and FourPhonon 1.3, with our own scripts for the force constants", "known_error": "In our tests near 300 K, some in PBEsol, crystals that were too anharmonic for this method or had imaginary modes came out at 0.3 to 4 times the measured value."}, "notes": ["The crystal is taken as perfectly ordered, and any mixing of its elements on one kind of site, as in a solid solution, would usually lower the conductivity, and greatly if their masses differ widely.", "The forces are those of the antiferromagnetic state that was calculated, at 0 K. Heat that the spins carry is left out, and so is their scattering of phonons. That scattering would lower the lattice's part, above all where the spins are disordered. In our test at 300 K, MnF₂, MnO and MnTe, and NiO and Fe₂O₃ with a U, came out at 0.7 to 1.4 times their measured conductivities, but Cr₂O₃ at 3.4 times.", "An element's sites are numbered in the order in which the structure lists them.", "Wavevectors q are in the reciprocal axes of the conventional cell.", "The remaining notes are on the crystal's structure and ground state.", "In our tests on oxides of divalent Mn or Ni, the gap in r²SCAN with a U was mostly too narrow, by up to 1.8 eV.", "r²SCAN+U can choose the wrong magnetic order, or give one to a crystal that really has none."], "caution": "Some of these results are doubtful; see the notes after them.", "structure": {"cell": {"a": 7.106, "b": 8.265, "c": 7.884, "beta": 116.13}, "sites": [["Mn", "4c", 0.25, 0.25, 0], ["H", "8f", 0.0834, 0.0411, 0.7076], ["Se", "4e", 0, 0.4137, 0.25], ["O", "4e", 0, 0.8886, 0.25], ["O", "8f", 0.0119, 0.3017, 0.0836], ["O", "8f", 0.2109, 0.4695, 0.8408]], "relaxed_in": "r²SCAN+U (U = 1.7 eV on Mn)", "starting_structure": "a calculated one from the Materials Project"}, "values": {"conductivity_W_per_m_K": null}, "ground_state": {"method": "r²SCAN+U", "program": "dft", "energy_above_hull_meV_per_atom": 22, "magnetic_order": "antiferromagnetic"}, "notes_on_the_results": {"notes": ["The conductivity isn't settled, since the calculation gives its phonons a mean width of 20.8% of their frequencies, counting none as over 100%, which is too wide for the method, whose limit is 8%. That width may be the method's error, since the crystal has stiff bonds, with phonons up to 3388 cm⁻¹, and where such bonds swing, as in a molecular ion, this method can overstate four-phonon scattering. Without four-phonon scattering, whose calculated rates are unsure once they are so high, the mean width would be 5.3%. The fitted force constants give no imaginary phonon.", "The solution itself came to 1.39 W/(m K), as a mean over directions. That and the figures below may be far off, and count as no values. In our tests, crystals that were too anharmonic mostly came out at 0.4 to 0.9 times their measured conductivities, but CuI at 4 times. The force constants were fitted to the forces in 40 randomly displaced supercells, with Born charges found by perturbation theory with PBEsol+U, on the crystal as relaxed in that, with a U of 3.9 eV on Mn.", "By direction, the solution came to 1.87 W/(m K) along a, 1.31 along b and 1.53 along c, and its principal values are 0.78, 1.31 and 2.07. The lowest lies 24° from the normal to a and b.", "The heat capacity is 2.90 MJ/(m³ K). In displacements as large as classical thermal motion's, the cubic forces are 25% of the harmonic ones. The strongest bonds set that figure, which says little of a loosely held atom. Over all the modes, most of which carry little heat, the phonons' widths are on average 20.8% of their frequencies, and would be 5.3% without four-phonon scattering. Four-phonon collisions make 50% of the scattering of those that carry the heat.", "Half of the heat is carried by phonons below 63 cm⁻¹, and nine tenths below 264, in a spectrum that reaches 3388 and whose widest gap runs from 1610 to 3303. Half is carried by free paths of over 1.2 nm, in modes that hold 2.1% of the heat capacity. Half is carried by phonons that are faster than 2.0 km/s, and half by those that live longer than 0.64 ps. These medians follow whichever modes still carry the heat, so more scattering can raise them. Those figures are of the mean over directions. In the worst one, half of the heat is carried by modes that hold 0.88% of the heat capacity, and the carriers' velocities have a median component that way of 1.2 km/s, and their lifetimes a median of 0.76 ps. In the best, those are 1.8%, 1.5 km/s and 0.46 ps.", "By frequency, in steps of 50 cm⁻¹ from zero, the shares of the heat are 42, 21, 11, 8, 7, 4, 0, 2 and 3%, with 3% above 450. By branch, counted from the lowest at each wavevector, the first 6 carry 18, 28, 9, 4, 2 and 3%, and the other 48 together 36%.", "These are the 8 modes with the largest shares of the heat on this mesh of 350 wavevectors, each with its number of equivalent wavevectors, its frequency, speed and lifetime, and their joint share: branch 2 at q = (1/7, 1/5, 0), ×4, 30 cm⁻¹, 2.9 km/s, 5.0 ps, 4.1%; branch 2 at q = (1/7, 0, 0), ×2, 21 cm⁻¹, 2.7 km/s, 10.0 ps, 3.7%; branch 2 at q = (0, 0, 1/5), ×2, 25 cm⁻¹, 2.5 km/s, 7.7 ps, 3.1%; branch 2 at q = (0, 1/5, 0), ×2, 20 cm⁻¹, 2.4 km/s, 7.4 ps, 2.6%; branch 3 at q = (0, 0, 1/5), ×2, 37 cm⁻¹, 4.0 km/s, 2.5 ps, 2.5%; branch 2 at q = (0, 1/5, 1/5), ×4, 31 cm⁻¹, 3.3 km/s, 1.9 ps, 2.1%; branch 1 at q = (0, 1/5, 0), ×2, 17 cm⁻¹, 2.8 km/s, 3.8 ps, 1.8%; branch 2 at q = (1/7, 1/5, −1/5), ×4, 29 cm⁻¹, 2.2 km/s, 3.0 ps, 1.5%. The modes nearest Γ also stand for the longer waves that the mesh misses, so their shares, and those of the lowest frequencies, depend on the mesh. The four-phonon rates are sampled at random, so the lifetime and share of a mode that is scattered mostly that way can be far off.", "It would be 60% higher without four-phonon scattering, the same with one isotope of each element, and the same by relaxation times. Tunnelling between modes gives 74% of it, or 1.0 W/(m K), which is left out of the shares of the heat above. Our own correction for the longest sound waves, which phono3py's mesh samples poorly, gives 3% of the conductivity. In grains of 100 nm, whose walls scatter every phonon, it is 1.37 W/(m K), or 99% as much. That includes 1.0 W/(m K) of tunnelling, which was calculated again with the walls' scattering added to the modes' widths. Of the heat in those grains, tunnelling aside, half is carried below 66 cm⁻¹ and nine tenths below 269, and the lowest three branches carry 53%. With tunnelling, the conductivity within such a grain is 1.85 W/(m K) along a, 1.29 along b and 1.52 along c. Tunnelling isn't calculated again for the mean values without four-phonon scattering and with one isotope of each element, but is held at 1.0 W/(m K).", "By the fitted force constants, the lowest optical mode at Γ is 43 cm⁻¹, with 79% of its kinetic energy on O (61% on O2 and 15% on O3) and 21% on Se; and the lowest mode of the waves that double the cell, at q = (0, 0, 1/2), is 38 cm⁻¹, with 46% of its kinetic energy on O (30% on O2 and 14% on O3), 39% on Se and 15% on Mn. Under 40 cm⁻¹ the fit can be off by tens of cm⁻¹, and can hide a weak instability. A mode can be low because its atoms are heavy, so these shares needn't show which atom is held most loosely.", "At 600 K its phonons are strongly damped. Heat then also shifts their frequencies, which is left out, and can change the value by a third or more. The widths and the four-phonon share may be too high, and the conductivity too low, since the crystal has stiff bonds, with phonons up to 3388 cm⁻¹, and where such bonds swing, as in a molecular ion, this method can overstate four-phonon scattering. Hydrogen's zero-point motion is large, and its effect on the force constants is left out. In our test, r²SCAN gave LiH 1.5 times its measured conductivity, and NaH 3 times a pressed pellet's.", "A separate calculation of its harmonic spectrum, by frozen waves, found no imaginary mode at its own wavevectors."]}, "run_times": {"this_property": ["Drawing of randomly displaced supercells: 3 s on 4 vCPUs (AMD EPYC).", "r²SCAN+U single point, 44 runs (spin-polarised): from 17 s (108 atoms, 4 k-points) to 99 s (180 atoms, 6 k-points) on 16 vCPUs, summing to 33 min.", "PBEsol+U single point (36 atoms, 24 k-points, spin-polarised): 22 s on 4 vCPUs (AMD EPYC).", "PBEsol+U single point (36 atoms, 120 k-points, spin-polarised): 20 s on 16 vCPUs (AMD EPYC).", "PBEsol+U relaxation (36 atoms, 24 k-points, spin-polarised, 8 steps): 16 s on 16 vCPUs (AMD EPYC).", "PBEsol+U single point with band energies, 2 runs (36 atoms, 120 k-points, spin-polarised): 23 s (bands at 10 k-points) and 41 s (bands at 71 k-points) on 16 vCPUs (AMD EPYC).", "PBEsol+U DFPT permittivity and Born charges with their ground state (36 atoms, 40 k-points, further k-points of its own for the field's response, spin-polarised): 60 s on 16 vCPUs (AMD EPYC).", "phono3py and FourPhonon, phonon Boltzmann transport with three-phonon scattering and randomly sampled four-phonon processes, after a fit of force constants to given forces (18 atoms, 350 three-phonon q-points): 3.9 min on 16 vCPUs (AMD EPYC).", "Together these used 10 vCPU-hours."]}}